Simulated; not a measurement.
{"material": "amorphous SiO₂/largely crystalline HfO₂ with an oxide layer of 50% Bi and 50% Sc, at 3.6×10¹⁴ cations/cm²", "family": "thinner and thicker dipole layers between amorphous silica and largely crystalline hafnia", "design": {"dopant": "Sc", "codopant": "Bi", "share": 50, "cations": 4}, "added_cations_1e14_per_cm2": {"Bi": 1.81, "Sc": 1.81}, "method": "Learned potentials made this structure. NEP89 quenched the two films, and PET-MAD relaxed them, and then, with every mass set to 25 u, melted the middle of the stack at 5000 K, held it at 3200 K for 4.5 ps, cooled it to 1400 K in 9 ps and then to 100 K, and relaxed it. r²SCAN at 500 eV (PAW, Γ point, dipole correction) then relaxed it for up to 12 steps, towards 0.12 eV/Å. Atoms tagged 0 stayed where the potentials put them, and those tagged 2 moved as one body. The undoped stacks' and crystalline oxides' values were calculated beforehand in the DFT code, with the same PAW files. A threshold shift is the vacuum step of a blank, which is the same stack with a layer of HfO₂, less this stack's. The blank's layer has as many cations as this one. What HSE06 adds to the blank is taken from a blank with eight. No cell was tested for whether bonds still join the silica to the hafnia.", "check_against_measurements": "At this dose the method failed its check. With La, Al and Y, mean shifts from the blank were 0.165 V off, where predicting no shift gives 0.166, though the three came out in the measured order. From the stack with no layer, which wasn't the check's zero, they were 0.05 V off. The measured values were interpolated or scaled from other doses, and the other elements and quantities are unchecked at this one. No measured shift was compared for Bi. Measured with Sc alone, in other stacks: −0.05 V for a whole film of its oxide, with fixed charge taken out (Adachi et al., ECS Transactions 11(4), 157, 2007).", "limits": "There is no silicon channel, gate metal or fixed charge, and the layer was put at the interface by hand. The potentials have no explicit long-range electrostatics. PET-MAD's energies favour large dipoles more than r²SCAN's do, so it probably exaggerates differences between layers. The slab's free faces can set its gap. The melt's height is fixed by an assumed volume for each oxide, which the added thickness mostly repeats.", "note": "This is one small glass. Its step scatters from glass to glass by 0.6 to 1.2 V, depending on the layer, so only the mean of many is a prediction. A state's shares are as the DFT code divides it among the atoms, and another division would give other shares.", "zero_of_the_shifts": "The blank only adds HfO₂ to HfO₂, which should shift nothing, yet its vacuum step lies 0.21 ± 0.05 V from that of the stack with no layer, for an unknown cause. So the zero of these shifts is unsure by about that much, and those from the blank were mostly more negative than the measured ones.", "threshold_shift_of_all_cells_V": {"mean": -0.332, "standard_error": 0.062, "cells": 126, "mean_from_the_stack_with_no_layer": -0.119}, "r2SCAN": {"vacuum_step_hafnia_less_silica_eV": -1.077, "slab_gap_eV": 3.859, "highest_filled_state_shares": {"O": 0.94, "Si": 0.0, "Hf": 0.05, "Sc": 0.0, "Bi": 0.0}, "lowest_empty_state_shares": {"O": 0.44, "Si": 0.01, "Hf": 0.42, "Sc": 0.0, "Bi": 0.13}, "threshold_shift_V": -0.799, "largest_force_left_eV_per_angstrom": 0.079, "dopants": {"Bi": {"effective_coordination_number": 3.57, "oxygen_bond_angstrom": 2.197, "share_of_its_oxygens_on_Si": 0.5, "share_of_its_oxygens_on_Hf": 0.5}, "Sc": {"effective_coordination_number": 5.67, "oxygen_bond_angstrom": 2.092, "share_of_its_oxygens_on_Si": 0.7, "share_of_its_oxygens_on_Hf": 0.5}}, "Si_O_Si_bridges": 42, "oxygens_on_one_Si": 12, "O_O_bonds": 0}, "structure_from_the_learned_potentials": {"cell_angstrom": [10.5, 10.5, 28.0], "elements": "O Si Si Si O O O Si O O O Si Si O Si O Si Si Si O Si O O Si O O O Si Si O O O O O Si O O Si O O Si O O O O Si O O Si O O O O Si O Si O O O Si Si O O Si O O O O O O O O Hf O O Hf O O O O Hf O O Hf Hf O Hf O O O Hf O Hf O O O O O Hf O Hf O O O Hf O O Hf O O Hf Hf O O Hf O O O O Hf Hf O O O O Hf O Hf O O Hf O O O Hf O O O Hf O Hf O O Hf Sc Sc Bi O O Bi O O O O", "tags": "1110001111100100011011100101100111000101100000110010101100000111001000012121221112122112221111122121211122121111212222112211112222121122222211211111111111", "positions_angstrom": [[6.08, 3.532, 14.5], [3.299, 3.867, 11.307], [6.473, 7.318, 9.292], [1.159, 3.825, 6.025], [6.919, 7.622, 6.041], [6.469, 1.469, 6.262], [10.262, 4.143, 9.959], [10.343, 7.433, 13.69], [1.58, 0.826, 13.196], [9.613, 0.651, 10.116], [2.776, 8.508, 10.626], [8.874, 3.632, 6.351], [10.361, 4.846, 8.526], [5.664, 1.46, 12.929], [3.841, 4.795, 5.829], [1.033, 4.197, 7.612], [7.846, 0.888, 6.94], [8.077, 1.082, 10.036], [4.084, 9.207, 10.063], [4.77, 3.497, 5.43], [7.856, 6.183, 12.074], [8.089, 2.648, 10.45], [4.435, 10.395, 11.186], [8.081, 8.376, 6.925], [1.217, 0.791, 8.262], [10.141, 8.388, 14.974], [1.856, 8.238, 7.443], [5.839, 0.152, 12.026], [0.419, 0.014, 9.437], [8.982, 2.022, 6.644], [10.392, 9.069, 8.894], [9.538, 6.74, 17.023], [7.275, 6.558, 10.529], [6.636, 6.146, 13.12], [2.26, 1.358, 7.159], [3.602, 4.779, 7.428], [3.718, 9.927, 8.652], [9.298, 3.524, 11.11], [2.317, 4.683, 5.237], [7.085, 0.282, 11.019], [4.997, 2.744, 13.632], [7.567, 8.204, 8.484], [1.594, 2.268, 6.01], [10.159, 4.002, 5.399], [4.715, 6.122, 5.507], [6.066, 3.047, 6.313], [8.609, 4.721, 11.932], [5.404, 8.293, 10.006], [0.318, 7.854, 7.918], [0.245, 6.421, 8.692], [1.318, 0.284, 10.82], [8.157, 9.908, 6.384], [10.28, 2.514, 11.98], [4.162, 3.597, 8.371], [6.783, 0.068, 17.144], [4.795, 8.811, 13.877], [7.372, 3.883, 5.789], [3.384, 2.216, 7.972], [7.768, 0.681, 8.525], [3.17, 9.232, 7.276], [5.41, 7.195, 6.517], [4.069, 3.974, 9.905], [0.683, 6.05, 14.061], [1.151, 1.62, 11.87], [5.585, 6.609, 8.032], [2.811, 0.039, 6.383], [2.295, 2.61, 11.308], [9.612, 7.793, 6.797], [8.996, 4.578, 7.673], [4.389, 8.449, 6.585], [5.712, 3.369, 7.885], [6.054, 9.399, 13.028], [4.118, 0.052, 22.335], [9.822, 3.556, 17.166], [5.59, 0.053, 20.95], [2.878, 0.006, 18.545], [2.825, 8.809, 22.707], [8.11, 7.051, 20.755], [6.893, 1.984, 18.974], [6.889, 8.815, 19.098], [0.229, 1.63, 17.393], [8.114, 3.552, 20.757], [1.717, 5.31, 19.138], [4.118, 3.552, 22.337], [6.702, 5.305, 21.241], [3.606, 5.526, 14.5], [0.371, 5.344, 17.58], [5.585, 7.053, 20.947], [0.019, 1.802, 22.758], [0.018, 8.803, 22.76], [5.445, 1.734, 17.551], [9.349, 1.729, 18.931], [8.411, 3.611, 18.779], [4.104, 1.778, 18.957], [1.573, 1.629, 18.893], [2.865, 0.053, 20.749], [5.266, 8.801, 22.763], [1.56, 7.103, 17.144], [9.37, 3.552, 22.338], [6.861, 7.18, 17.084], [1.452, 5.307, 21.236], [3.714, 2.334, 14.596], [1.12, 8.103, 12.832], [4.105, 0.36, 16.789], [1.455, 1.804, 21.234], [0.334, 7.056, 20.945], [9.561, 5.285, 19.09], [6.705, 1.802, 21.243], [1.7, 8.874, 19.158], [9.561, 0.068, 16.966], [2.493, 6.458, 13.106], [8.156, 6.933, 18.587], [5.59, 3.553, 20.95], [7.064, 5.157, 19.055], [1.454, 8.805, 21.233], [0.339, 0.054, 20.944], [0.016, 5.304, 22.76], [5.263, 5.304, 22.763], [2.084, 4.169, 16.938], [3.401, 3.896, 18.54], [9.368, 7.053, 22.337], [8.116, 0.046, 20.757], [3.954, 7.792, 12.935], [9.363, 8.709, 18.597], [4.418, 3.68, 12.445], [8.268, 10.474, 18.601], [2.863, 3.555, 20.753], [9.373, 0.05, 22.336], [8.076, 5.305, 22.711], [8.079, 1.805, 22.712], [0.079, 8.631, 16.931], [2.823, 5.309, 22.707], [4.837, 3.516, 17.136], [1.223, 1.971, 15.671], [6.703, 8.803, 21.24], [2.858, 7.062, 20.751], [0.337, 3.555, 20.945], [2.826, 1.806, 22.706], [4.115, 7.054, 22.336], [5.266, 1.802, 22.763], [2.887, 7.136, 18.679], [1.603, 10.192, 16.885], [8.076, 8.802, 22.713], [5.795, 8.803, 17.212], [2.655, 0.606, 15.267], [2.395, 9.555, 12.288], [2.023, 3.758, 14.86], [3.628, 9.946, 13.977], [4.145, 8.71, 18.336], [5.776, 5.584, 15.008], [2.474, 5.208, 11.629], [4.206, 5.665, 18.574], [5.215, 8.258, 15.309], [9.052, 7.165, 12.703]]}, "structure_after_r2SCAN": {"cell_angstrom": [10.5, 10.5, 28.0], "elements": "O Si Si Si O O O Si O O O Si Si O Si O Si Si Si O Si O O Si O O O Si Si O O O O O Si O O Si O O Si O O O O Si O O Si O O O O Si O Si O O O Si Si O O Si O O O O O O O O Hf O O Hf O O O O Hf O O Hf Hf O Hf O O O Hf O Hf O O O O O Hf O Hf O O O Hf O O Hf O O Hf Hf O O Hf O O O O Hf Hf O O O O Hf O Hf O O Hf O O O Hf O O O Hf O Hf O O Hf Sc Sc Bi O O Bi O O O O", "tags": "1110001111100100011011100101100111000101100000110010101100000111001000012121221112122112221111122121211122121111212222112211112222121122222211211111111111", "positions_angstrom": [[5.957, 3.446, 14.575], [3.283, 3.83, 11.307], [6.463, 7.313, 9.285], [1.159, 3.825, 6.025], [6.919, 7.622, 6.041], [6.469, 1.469, 6.262], [10.247, 4.144, 9.956], [10.227, 7.434, 13.641], [1.452, 0.769, 13.154], [9.596, 0.649, 10.11], [2.723, 8.497, 10.546], [8.874, 3.632, 6.351], [10.361, 4.846, 8.526], [5.614, 1.407, 12.95], [3.841, 4.795, 5.829], [1.033, 4.197, 7.612], [7.846, 0.888, 6.94], [8.054, 1.073, 10.043], [4.063, 9.183, 10.047], [4.77, 3.497, 5.43], [7.777, 6.143, 12.058], [8.065, 2.643, 10.431], [4.41, 10.376, 11.156], [8.081, 8.376, 6.925], [1.217, 0.791, 8.262], [9.996, 8.413, 14.889], [1.856, 8.238, 7.443], [5.798, 0.12, 12.022], [0.397, 0.017, 9.417], [8.982, 2.022, 6.644], [10.392, 9.069, 8.894], [9.219, 6.765, 16.87], [7.227, 6.516, 10.508], [6.556, 6.06, 13.097], [2.26, 1.358, 7.159], [3.602, 4.779, 7.428], [3.718, 9.927, 8.652], [9.266, 3.526, 11.093], [2.317, 4.683, 5.237], [7.069, 0.274, 11.038], [4.911, 2.68, 13.644], [7.567, 8.204, 8.484], [1.594, 2.268, 6.01], [10.159, 4.002, 5.399], [4.715, 6.122, 5.507], [6.066, 3.047, 6.313], [8.577, 4.704, 11.931], [5.39, 8.282, 9.998], [0.318, 7.854, 7.918], [0.245, 6.421, 8.692], [1.3, 0.284, 10.782], [8.157, 9.908, 6.384], [10.254, 2.523, 11.959], [4.162, 3.597, 8.371], [6.478, 0.055, 16.961], [4.644, 8.764, 13.78], [7.372, 3.883, 5.789], [3.384, 2.216, 7.972], [7.768, 0.681, 8.525], [3.17, 9.232, 7.276], [5.41, 7.195, 6.517], [4.058, 3.948, 9.909], [0.546, 6.042, 14.024], [1.1, 1.604, 11.836], [5.585, 6.609, 8.032], [2.811, 0.039, 6.383], [2.288, 2.564, 11.321], [9.612, 7.793, 6.797], [8.996, 4.578, 7.673], [4.389, 8.449, 6.585], [5.712, 3.369, 7.885], [5.957, 9.339, 13.005], [3.718, 0.032, 22.146], [9.488, 3.54, 16.965], [5.19, 0.033, 20.761], [2.547, -0.026, 18.382], [2.425, 8.79, 22.518], [7.71, 7.032, 20.567], [6.535, 1.959, 18.8], [6.52, 8.825, 18.928], [-0.101, 1.635, 17.208], [7.713, 3.532, 20.568], [1.338, 5.279, 18.948], [3.718, 3.533, 22.149], [6.302, 5.286, 21.052], [3.465, 5.49, 14.45], [0.028, 5.326, 17.367], [5.185, 7.034, 20.759], [-0.381, 1.782, 22.569], [-0.382, 8.784, 22.571], [5.106, 1.726, 17.369], [9.009, 1.736, 18.749], [8.059, 3.608, 18.598], [3.761, 1.742, 18.774], [1.22, 1.611, 18.718], [2.464, 0.034, 20.56], [4.866, 8.782, 22.574], [1.263, 7.055, 16.956], [8.97, 3.532, 22.149], [6.504, 7.166, 16.965], [1.051, 5.287, 21.047], [3.567, 2.266, 14.521], [1.006, 8.081, 12.768], [3.839, 0.262, 16.662], [1.055, 1.785, 21.046], [-0.066, 7.036, 20.756], [9.212, 5.264, 18.887], [6.305, 1.783, 21.054], [1.283, 8.84, 18.932], [9.275, 0.041, 16.828], [2.367, 6.417, 13.067], [7.824, 6.922, 18.423], [5.19, 3.534, 20.762], [6.711, 5.134, 18.867], [1.054, 8.785, 21.044], [-0.061, 0.034, 20.755], [-0.384, 5.284, 22.571], [4.863, 5.284, 22.575], [1.77, 4.163, 16.76], [3.041, 3.86, 18.392], [8.968, 7.034, 22.148], [7.716, 0.027, 20.568], [3.82, 7.749, 12.822], [9.004, 8.704, 18.479], [4.404, 3.646, 12.44], [7.935, 10.478, 18.424], [2.462, 3.535, 20.564], [8.973, 0.031, 22.148], [7.676, 5.286, 22.522], [7.679, 1.785, 22.523], [-0.181, 8.627, 16.886], [2.422, 5.289, 22.518], [4.478, 3.509, 16.993], [1.017, 1.954, 15.545], [6.303, 8.783, 21.052], [2.458, 7.043, 20.562], [-0.063, 3.536, 20.756], [2.426, 1.786, 22.517], [3.715, 7.035, 22.147], [4.866, 1.783, 22.574], [2.546, 7.088, 18.509], [1.327, 10.178, 16.716], [7.676, 8.783, 22.525], [5.447, 8.819, 17.101], [2.407, 0.538, 15.135], [2.293, 9.503, 12.208], [1.865, 3.698, 14.715], [3.502, 9.917, 13.874], [3.783, 8.675, 18.215], [5.629, 5.554, 14.985], [2.429, 5.158, 11.601], [3.851, 5.62, 18.464], [4.955, 8.158, 15.211], [8.944, 7.164, 12.65]]}, "run_times": ["melt and quench of 2 cells with the learned potential PET-MAD, 64 runs (154 atoms): 2,175 to 4,203 s each on 4 vCPUs (AMD EPYC, Intel Xeon).", "r²SCAN relaxation, 128 runs (154 atoms): 75 to 1,168 s each on 16 vCPUs (AMD EPYC, Intel Xeon).", "HSE06 single point, 4 runs (154 atoms): 345 to 671 s each on 16 vCPUs (AMD EPYC, Intel Xeon)."]}